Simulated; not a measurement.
{"formula": "Ru2TaGa", "space_group": "Fm-3m", "property": "Bader charges", "method": {"name": "r²SCAN, with Bader's analysis of the density", "program": "our DFT code", "known_error": "In our tests on over 100 crystals, our DFT code's and VASP's mean charges of an element differed by 0.01 e in the median, and by about 0.3 e at most, in perchlorates, where our DFT code's match a calculation with all the electrons."}, "notes": ["A Bader charge is not an oxidation state: in a salt it's usually smaller, and in an alloy it also counts how the atoms share the space.", "Our own script averages the atoms' charges, and gives any maximum of the density on a bond between two like atoms of a non-metal or metalloid to those atoms.", "Electrons between the atoms, as in an electride, count as an atom's unless the density has a maximum there.", "The values leave out spin–orbit coupling."], "caution": "The crystal's structure or ground state is in some doubt; see the notes after the results.", "structure": {"cell": {"a": 6.15}, "sites": [["Ru", "8c", 0.25, 0.25, 0.25], ["Ta", "4a", 0, 0, 0], ["Ga", "4b", 0.5, 0.5, 0.5]], "relaxed_in": "r²SCAN", "starting_structure": "a calculated one from the Open Quantum Materials Database"}, "values": {"mean_charges_e": {"Ru": -0.9, "Ta": 1.42, "Ga": 0.37}, "mean_basin_volumes_Å3": {"Ru": 17.0, "Ta": 12.5, "Ga": 11.7}}, "ground_state": {"method": "r²SCAN", "program": "our DFT code", "energy_above_hull_meV_per_atom": 0, "magnetic_order": "none"}, "notes_on_the_results": {"notes": ["The remaining notes are on the crystal's structure and ground state.", "The ground state's bands, in r²SCAN, touch or overlap only slightly, and that functional can close a real gap."]}, "run_times": {"this_property": ["Our DFT code, r²SCAN single point with Bader charges (4 atoms, 15×15×15 k-mesh): 11 s on 4 vCPUs (AMD EPYC)."]}}